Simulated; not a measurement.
{"formula": "Cr2Rh8Zn", "space_group": "C2/m", "property": "relaxed structure and formation energy", "method": {"name": "r²SCAN", "program": "dft", "known_error": "On magnetic metals in our tests, it missed measured formation enthalpies by 0.08 eV per atom and volumes by 2% on average. Its competing phases and elements may have used any of our builds. Put on one zero, their energies agreed within 0.13 meV per atom in nine of ten, but about one magnetic run in fifty ended in another state."}, "notes": ["A learned potential took the relaxation's first steps, and DFT finished it. No distortion of lower symmetry was looked for, except any that an order of spins or orbitals brings, so the crystal may be unstable against one.", "The hull is built from a list of measured and predicted phases of these elements, in the same method. Most of those were relaxed by a learned potential and then loosely by DFT, which in a few left the potential's cell as it was.", "In our tests the cohesive energies of 22 transition metals missed by 0.4 eV per atom on average, and a compound carries its elements' errors in proportion.", "The states at the Fermi level are averaged over about 0.1 eV.", "A label such as Rh1 counts that element's sites, in the structure's order.", "The formation energy is relative to antiferromagnetic bcc Cr, fcc Rh and hcp Zn.", "Our list of phases has no other structure of this formula, so none was compared.", "r²SCAN puts the magnetic metals Cr, Fe and Co too low in energy beside many of their compounds, so one that has been made can seem unstable, most of all where that element is among its competing phases. In our tests, the formation energies of CoSb, Co₂P, Zr₂Co, HfCo₂, FeGe, FeSi and Cr₃Si lay about 0.1 to 0.2 eV per atom above measured ones, but those of Pt's alloys with Cr or Fe (CrPt₃, FePt, FePt₃ and Fe₃Pt) lay about as far below.", "r²SCAN can give a metal moments that are too large, or that the real one lacks, and can choose the wrong order."], "values": {"formation_energy_eV_per_atom": -0.13, "energy_above_hull_meV_per_atom": 61, "cohesive_energy_eV_per_atom": 4.86, "band_gap_eV": 0.0, "states_at_fermi_level_per_eV_per_atom": 0.94, "unenhanced_sommerfeld_coefficient_mJ_per_K2_per_mol_of_atoms": 2.21, "density_g_per_cm3": 11.03, "volume_Å3_per_atom": 13.59, "magnetic_order": "antiferromagnetic", "kind_of_order_is_decided_in_this_method": true, "net_moment_μB_per_formula_unit": 0.0, "dimensions_of_bonding": 3, "is_polar": false, "nearest_neighbours_Å": {"Cr–Rh": 2.6, "Rh–Rh": 2.64, "Rh–Zn": 2.68}, "neighbours": {"Cr": "10 Rh at 2.60 to 2.70 Å and 2 Cr at 2.69 Å [cuboctahedron]", "Rh1": "3 Cr (1 at 2.61 and 2 at 2.67 Å), 8 Rh at 2.64 to 2.74 Å and 1 Zn at 2.72 Å [cuboctahedron]", "Rh2": "8 Rh at 2.64 to 2.70 Å, 3 Cr (1 at 2.65 and 2 at 2.67 Å) and 1 Zn at 2.68 Å [cuboctahedron]", "Rh3": "3 Cr (2 at 2.60 and 1 at 2.67 Å), 7 Rh at 2.64 to 2.75 Å and 2 Zn at 2.71 Å [cuboctahedron]", "Rh4": "9 Rh at 2.66 to 2.75 Å, 2 Zn at 2.69 Å and 1 Cr at 2.70 Å [cuboctahedron]", "Zn": "12 Rh at 2.68 to 2.72 Å [cuboctahedron]"}, "shortest_distances_of_other_pairs_Å": {"Cr–Zn": 3.72, "Zn–Zn": 3.79}, "lowest_mixture_of_other_formulas": [{"formula": "CrRh3", "space_group": "Pm-3m", "share_of_atoms": 0.727, "formation_energy_eV_per_atom": -0.155, "structure_is_from": "the Materials Project"}, {"formula": "RhZn", "space_group": "Pm-3m", "share_of_atoms": 0.182, "formation_energy_eV_per_atom": -0.436, "structure_is_from": "the Materials Project"}, {"formula": "Rh", "share_of_atoms": 0.091}], "energy_above_that_mixture_meV_per_atom": 61}, "structure": {"cell": {"a": 13.611, "b": 3.788, "c": 6.013, "beta": 105.4}, "sites": [["Cr", "4i", 0.2691, 0, 0.3577], ["Rh", "4i", 0.0946, 0, 0.4602], ["Rh", "4i", 0.1821, 0, 0.9075], ["Rh", "4i", 0.3601, 0, 0.8104], ["Rh", "4i", 0.4545, 0, 0.2749], ["Zn", "2a", 0, 0, 0]], "relaxed_in": "r²SCAN", "before_relaxation": {"source": "a calculated one from the Alexandria database", "space_group": "C2/m", "cell": {"a": 13.687, "b": 3.8, "c": 6.061, "beta": 105.27}, "sites": [["Cr", "4i", 0.2708, 0, 0.3502], ["Rh", "4i", 0.0989, 0, 0.4656], ["Rh", "4i", 0.1823, 0, 0.9065], ["Rh", "4i", 0.3563, 0, 0.8005], ["Rh", "4i", 0.4545, 0, 0.2752], ["Zn", "2a", 0, 0, 0]]}}, "run_times": {"relaxation_and_ground_state": ["The learned potential PET-OMat, first guess at the structure, which DFT may not use (11 atoms): 10 s on 4 vCPUs (AMD EPYC).", "r²SCAN single point (11 atoms, 72 k-points, spin-polarised): 73 s on 4 vCPUs (Intel Xeon).", "r²SCAN single point (11 atoms, 225 k-points, spin-polarised, light settings): 18 s on 16 vCPUs (AMD EPYC).", "r²SCAN relaxation, 3 runs (spin-polarised, 6 steps): from 46 s (11 atoms, 280 k-points) to 53 s (11 atoms, 240 k-points) on 16 vCPUs (Intel Xeon), summing to 2.4 min.", "r²SCAN single point (11 atoms, 225 k-points, light settings): 21 s on 4 vCPUs (Intel Xeon).", "r²SCAN single point, 19 runs (spin-polarised): from 7 s (11 atoms, 240 k-points, light settings) to 62 s (11 atoms, 600 k-points) on 16 vCPUs, summing to 7.8 min.", "r²SCAN single point with band energies (11 atoms, 588 k-points, bands at 404 k-points, spin-polarised): 2.4 min on 16 vCPUs (Intel Xeon).", "Together these used 3.6 vCPU-hours."]}}